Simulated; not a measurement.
{"formula": "Ni2CoS4", "space_group": "Fd-3m", "property": "magnetocrystalline anisotropy and orbital moments", "method": {"name": "r²SCAN with spin–orbit coupling, by second variation with a local stand-in for r²SCAN's exchange–correlation kernel in the spins' response", "program": "dft", "known_error": "We haven't tested its orbital moments against measurements."}, "notes": ["In the calculated order, spins are parallel out to 3.36 Å, and opposed in all of the Co–Ni pairs at 3.94 Å and in none of the Co–Co pairs at 4.12 Å. The real crystal's pattern can be another.", "Orbital moments are means over a site's atoms, within atomic spheres, in second variation, and positive where parallel to the atom's spin.", "The finest k-mesh has 216 points, with 123 empty bands and a smearing of 0.1 eV.", "The remaining notes are on the crystal's structure and ground state.", "A real form can lie above another if it is made at high pressure or temperature. DFT can also misrank two forms, as r²SCAN puts rutile above anatase, and hcp Co above bcc.", "Without a U, r²SCAN can turn an insulating sulfide or selenide with moments into a metal, as r²SCAN did GaV₄S₈ in our tests, though most such metals had no gap in HSE06 either.", "r²SCAN can give a metal moments that are too large, or that the real one lacks, and can choose the wrong order."], "caution": "The crystal's structure or ground state is in some doubt; see the notes after the results.", "values": {"anisotropy_constant_MJ_per_m3": null, "spin_magnetisation_T": 0.08, "orbital_moments_μB": {"spins along a": {"Ni": 0.037, "Co": 0.075}}}, "structure": {"origin_choice": 2, "cell": {"a": 9.505}, "sites": [["Ni", "16c", 0, 0, 0], ["Co", "8b", 0.375, 0.375, 0.375], ["S", "32e", 0.242, 0.242, 0.242]], "relaxed_in": "r²SCAN", "starting_structure": "a calculated one from the Materials Project"}, "ground_state": {"method": "r²SCAN", "program": "dft", "energy_above_hull_meV_per_atom": 38, "magnetic_order": "ferrimagnetic"}, "notes_on_the_results": {"notes": ["Spin–orbit coupling is added to the collinear state by second variation. In r²SCAN the spin moments within atomic spheres are Ni −0.69, Co 1.90 μB.", "The crystal and its order are cubic, so to second order in the coupling no direction is favoured. The fourth-order constant that is left isn't calculated. In a metal it is usually some hundredths of a MJ/m³, but can be much more where an atom has a large orbital moment.", "The remaining notes are on the crystal's structure and ground state.", "The crystal lies 38 meV per atom above another structure of this formula, one from the Materials Project in space group Imma."]}, "run_times": {"this_property": ["r²SCAN single point with force-theorem magnetic anisotropy (14 atoms, 6×6×6 k-mesh, spin-polarised): 47 s on 4 vCPUs (AMD EPYC)."]}}